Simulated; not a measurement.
{"formula": "BaRhH3", "space_group": "C222_1", "property": "refractive index and optical absorption", "method": {"name": "r²SCAN by independent particles, moved to HSE06's gap, without excitons, local fields, phonons or spin–orbit coupling", "program": "dft", "known_error": "In our tests on 54 crystals with direct gaps over 1.2 eV, it missed the refractive index measured below the gap by 3% on average, while Abbe numbers were about a quarter too high, and absorption near the edge was often only half the measured."}, "notes": ["The onsets share the error of HSE06's gap. In our tests on 13 compounds of Ru, Rh or Os without moments, to which it gave under 2.3 eV, HSE06's gap was always wider than the measured one, by 0.35 eV on average.", "Coordinates of k are in the reciprocal axes of the conventional cell."], "structure": {"cell": {"a": 4.419, "b": 13.102, "c": 5.049}, "sites": [["Ba", "4b", 0, 0.1269, 0.25], ["Rh", "4b", 0, 0.4094, 0.25], ["H", "4a", 0.5289, 0, 0], ["H", "8c", 0.0045, 0.3191, 0.0314]], "relaxed_in": "r²SCAN", "starting_structure": "a calculated one from the Alexandria database"}, "values": {"refractive_index_at_long_wavelengths": 2.69, "electronic_permittivity": 7.29, "refractive_index_at_589_nm": 3.04, "refractive_index_at_589_nm_by_polarisation": {"along a": 3.36, "along b": 2.66, "along c": 3.12}, "birefringence_at_long_wavelengths": 0.647, "birefringence_at_589_nm": 0.7, "abbe_number": null, "onset_of_direct_absorption_at_1_per_μm_eV": 1.46, "onset_above_band_gap_eV": 0.01, "onset_of_direct_absorption_at_10_per_μm_eV": 1.93, "direct_absorption_at_589_nm_per_μm": 18, "efficiency_of_an_ideal_solar_cell_0.5_μm_thick_by_direct_absorption_percent": 32.4}, "ground_state": {"method": "r²SCAN", "program": "dft", "energy_above_hull_meV_per_atom": 25, "magnetic_order": "none"}, "notes_on_the_results": {"notes": ["Every transition is moved up by 0.46 eV, which makes the least direct gap 1.46 eV, as in HSE06. That is also its band gap, to within 0.02 eV.", "The transition across r²SCAN's least direct gap, at the zone-boundary point k = (0.5, 0.5, 0), is allowed: its Kane energy 2|p|²/m is 2.07 eV, as a mean over polarisations (6.0 along a, 0.16 along b and 0.00 along c).", "Some polarisation reaches 1 per μm at 1.46 eV, and at 1.79 eV all of them do, a spread of 0.33 eV. By axis, it is first reached at 1.46 eV along a, 1.48 eV along b and 1.79 eV along c.", "Up to 8 eV, the mean ε₂, smoothed by 0.1 eV, has peaks of 5.1 at 2.1 eV, 5.7 at 3.4 eV and 7.2 at 5.3 eV.", "Light of 589 nm lies above the direct gap, so the index there is the real part of a complex one, which we haven't tested and which can change fast with the wavelength. The mean index doesn't rise from 656 nm to 486, where it is 3.03 and 2.71, so it has no Abbe number.", "The mean indices, the absorption, its onsets and the efficiency are from n and k averaged over the three principal polarisations, whose permittivities are the eigenvalues of the complex tensor. The electronic permittivity is the mean of those eigenvalues in the static limit, and so needn't be the mean index squared. At 589 nm the three polarisations have indices of 2.66, 3.12 and 3.36, and coefficients 4πk/λ of 2.2, 6.7 and 45 per μm. Where the polarisations differ much, a real film or powder can be far from their mean, depending on its grains' size and orientation.", "Sunlight (AM1.5G) offers 30.9 mA/cm² above the band gap of 1.45 eV, of which a film 500 nm thick on a mirror, with no reflection at its front, absorbs 30.6. With only the radiative loss of a perfect absorber with that gap, a film's efficiency would be 32.4%.", "The remaining notes are on the crystal's structure and ground state.", "At its size, the gap in r²SCAN is typically 20 to 40% too narrow, by our tests, and can be under half the real one."]}, "run_times": {"this_property": ["HSE06 single point with band energies (10 atoms, 96 k-points, bands at 1 k-point): 18 s on 16 vCPUs (Intel Xeon).", "HSE06 single point (10 atoms, 96 k-points): 19 s on 16 vCPUs (Intel Xeon).", "r²SCAN single point with independent-particle optics (10 atoms, 216 k-points, 108-point k-mesh for the optics, 82 bands, k·p interpolation between the k-points): 66 s on 4 vCPUs (Intel Xeon).", "r²SCAN single point with independent-particle optics (10 atoms, 216 k-points, 1 k-point for the optics, 34 empty bands): 29 s on 4 vCPUs (Intel Xeon).", "Together these used 16 vCPU-minutes."]}}